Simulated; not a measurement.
{"property": "adsorption energy", "adsorbate": "CF3COOH", "adsorbate_name": "trifluoroacetic acid", "adsorbate_formula": "C2HF3O2", "surface": "bare cubic TaN(100), distorted", "series": ["Adsorption of the carboxylic acids, RCOOH, on bare cubic TaN(100), distorted, changing the group R", "Adsorption of CF3COOH on the bare (100) faces of cubic nitrides and carbides, changing the compound"], "definition": "The energy of the slab with one adsorbate, less those of the relaxed clean slab and the free adsorbate, so that a negative one means binding. It has no zero-point, thermal or spin–orbit term.", "method": "Plane-wave PAW DFT, with a dipole correction and Gaussian smearing of 0.2 eV, extrapolated to none. r²SCAN+rVV10 relaxed the slabs at a cutoff of 570 eV with a Γ-centred 3×3 mesh. rev-vdW-DF2 and vdW-DF2 each relaxed the lowest structure and its references again, with no search of its own (so a looser form may be lower in it) and with the slab scaled to its own lattice, at 510 eV (570 for vdW-DF2). The free adsorbate is in a box, at Γ with 0.01 eV of smearing. The DFT code's cutoffs are the middle of a smooth edge, and its single points have its search for lower electronic states. The slab's runs have no spin.", "slab": "The slab was cut from the bulk crystal, with 3 atomic layers. The lowest is held at the bulk's places. The best arrangements from annealing with the learned potential PET-MAD-S were at most 0.01 eV lower in DFT. Its cell has 48 Ta and 48 N, and one adsorbate on one side, which is 0.65 per nm².", "search": "The learned potential PET-MAD with D3 and another learned potential proposed poses from 240 starts and 48 further moves. DFT took a few steps in 10 trials, and went on to relax 4. The search was for the whole molecule, and didn't look for its reactions, whose products may lie much lower. Starts were put in contact, so a barrier may lie between the gas and a structure here.", "known_errors": "Against 5 measured energies of small molecules on RuO₂, IrO₂ and TiN, r²SCAN+rVV10 failed our check. It missed them by 0.47 eV on average (41% of their mean), mostly binding too strongly. The other methods' errors in the energies were 31% in rev-vdW-DF2, 17% in vdW-DF2 and 36% in RPBE. None of those adsorbates had F. Against the RPA on its own structures, on Cu, Ru, Mo and TiN, r²SCAN+rVV10 bound molecules more strongly by 0.42 eV on average (44%, in 38 cases), and atoms and radicals by 0.45 eV (12%, in 17). rev-vdW-DF2 did so by 21% and 13%. In 70 random cases, two searches that were at least as thorough as this one differed by over 0.05 eV in five (by up to 1.2 eV, or about 50%), and in a sixth only one of them found a minimum with the molecule whole. So a lower structure is missed in a few per cent or more. In 25 cases, 1.3 to 2 times the area moved the energy by 0.02 eV on average (1%), and 0.19 at most. On ten metallic faces two more held layers moved CO's and O's energies by 0.06 eV on average (2%), and by 0.13 at most. ", "notes": ["Real cubic TaN has vacancies. This perfect, thin slab distorts, which lifts one top N in four and lowers the energy by about 0.17 eV for each top Ta. That pattern is this cell's, not a measured one, and an adsorbate can change it.", "The energies here count from a higher, metastable form."], "adsorption_energy_eV": {"r²SCAN+rVV10": -2.66, "rev-vdW-DF2": -2.24, "vdW-DF2": null}, "why_null": {"vdW-DF2": "It didn't keep this form in that functional. It is split into OH (bonded to the surface's Ta) and C2F3O (bonded to the surface's Ta). Within the adsorbate 1 C–O bond opened."}, "agreement": "The 2 functionals agree on the sign. They span 0.42 eV, or 16% of r²SCAN+rVV10's value.", "log10_of_the_desorption_rate_per_s": {"about": "Only an estimate, which takes the binding energy for the barrier. Its prefactor of 1e16 per second is assumed, and could be off by two or three powers of ten. Each 0.1 eV of error in the energy is about another, and r²SCAN+rVV10 mostly binds too strongly, so the true rate is probably higher, and may lie outside the range. A reaction may come first.", "150 °C": {"r²SCAN+rVV10": -16, "range_over_the_functionals": [-16, -11]}, "300 °C": {"r²SCAN+rVV10": -7, "range_over_the_functionals": [-7, -4]}}, "in_r²SCAN+rVV10": {"geometry": {"about": "A bond here is a distance within 0.4 Å of the sum of two covalent radii, or 0.3 Å with H.", "binding": "2 of its O are each bonded to 1 Ta of the surface; 1 of its C is bonded to 1 Ta of the surface.", "bonds_to_the_surface": {"adsorbate O (which had bonds to 1 C) to surface Ta (which had 5 N among its neighbours)": {"ang": [2.03], "bond_index_ICOBI": [0.72]}, "adsorbate C (which had bonds to 1 C and 2 O) to surface Ta (which had 5 N among its neighbours)": {"ang": [2.27], "bond_index_ICOBI": [0.62]}, "adsorbate O (which had bonds to 1 C and 1 H) to surface Ta (which had 5 N among its neighbours)": {"ang": [2.41], "bond_index_ICOBI": [0.27]}}, "height_of_its_lowest_O_over_the_outermost_N_ang": 1.79, "its_most_changed_bonds_free_and_adsorbed_ang": {"C–O": [[1.194, 1.395], [1.335, 1.516]], "C–C": [[1.545, 1.517]], "C–F": [[1.326, 1.345], [1.34, 1.354], [1.34, 1.349]]}, "largest_move_in_the_slab_but_for_H_ang": {"N": 0.39}, "shortest_distance_to_its_periodic_images_ang": 8.66}, "parts_of_the_energy_eV": {"straining_the_slab": 0.96, "straining_the_adsorbate": 3.6, "joining_the_two_in_those_shapes": -7.22}, "rVV10's_term_within_the_whole_eV": -0.41, "bader_charges_e": {"net_on_the_adsorbate's_atoms": -1.25, "at_its_closest_bonds_before_and_after": {"adsorbate O (which had bonds to 1 C)": [-1.18, -1.16], "adsorbate C (which had bonds to 1 C and 2 O)": [1.75, 0.66], "adsorbate O (which had bonds to 1 C and 1 H)": [-1.14, -1.12], "surface Ta (which had 5 N among its neighbours)": [1.81, 2.16]}}, "dipole_of_the_free_adsorbate_debye": 2.21, "work_function_clean_and_covered_eV": [3.35, 3.86], "d_band_centre_of_the_clean_site_from_the_fermi_level_eV": {"Ta": 0.54}, "other_relaxed_structures": [{"binding": "2 of its O are each bonded to 1 Ta of the surface; 1 of its C is bonded to 1 Ta of the surface.", "closest_bonds": ["adsorbate O (which had bonds to 1 C) to surface Ta (which had 5 N among its neighbours), 2.06 Å", "adsorbate C (which had bonds to 1 C and 2 O) to surface Ta (which had 5 N among its neighbours), 2.28 Å"], "energy_from_the_same_zero_eV": -2.63}, {"binding": "1 of its O is bonded to 1 Ta of the surface; 1 of its C is bonded to 1 Ta of the surface; 1 of its F is bonded to 1 Ta of the surface.", "closest_bonds": ["adsorbate O (which had bonds to 1 C) to surface Ta (which had 5 N among its neighbours), 1.97 Å", "adsorbate C (which had bonds to 1 C and 2 O) to surface Ta (which had 5 N among its neighbours), 2.29 Å"], "energy_from_the_same_zero_eV": -2.61}, {"binding": "1 of its O is bonded to 1 Ta of the surface; 1 of its C is bonded to 1 Ta of the surface; 1 of its F is bonded to 1 Ta of the surface.", "closest_bonds": ["adsorbate O (which had bonds to 1 C) to surface Ta (which had 5 N among its neighbours), 1.99 Å", "adsorbate C (which had bonds to 1 C and 2 O) to surface Ta (which had 5 N among its neighbours), 2.30 Å"], "energy_from_the_same_zero_eV": -2.57}], "structure": {"about": "In Å, from the slab's nearest atom, with z along the outward normal.", "cell_ang": [[12.409, 0.0, 0.0], [0.0, 12.409, 0.0], [0.0, 0.0, 26.0]], "adsorbate": ["O -2.13 -2.44 1.95", "C -0.67 -2.05 1.86", "O -0.51 -0.67 1.85", "C -0.08 -2.60 3.14", "F -0.67 -2.11 4.26", "F -0.20 -3.94 3.21", "F 1.24 -2.31 3.23", "H -2.55 -1.90 2.63"], "nearest_atoms_of_the_slab": ["Ta 0.00 0.00 0.00", "Ta 0.01 -2.84 -0.16", "Ta -3.15 -2.96 -0.17", "N -1.70 -1.30 -0.35", "N 1.65 -1.41 0.18", "N -1.54 -4.50 -0.11", "N -1.61 1.74 -0.12", "N -4.67 -1.34 0.05", "N 1.44 1.70 0.09", "N -4.68 -4.45 0.43", "N 1.50 -4.48 0.06", "Ta -3.27 0.33 -0.28"]}}, "as_the_other_functionals_relaxed_it": {"rev-vdW-DF2": {"lattice_longer_by_percent": 0.4, "bond_from_its_O_to_Ta_ang": 2.05}}, "orbital_levels_from_the_vacuum_eV": {"about": "An empty level within 1.2 eV of the vacuum is left out.", "r²SCAN+rVV10": {"free_adsorbate": {"highest_filled": -7.88, "lowest_empty": -2.14}}}, "runs_below": "They are those on the slab with its adsorbate, and any that ran out of memory. The references' had like inputs, and are left out with their warnings. The first steps were stopped after six on purpose, which the DFT code can call a failure.", "run_times": ["run in the DFT code that needed more memory, 15 runs: 99 to 536 s each on 8 vCPUs (AMD EPYC, Intel Xeon).", "relaxations with a learned potential, and not DFT (104 atoms): 51 s on one shared H100.", "search for poses with the learned potential PET-MAD-S 1.6.0 and D3 (104 atoms): 901 s on 16 vCPUs (AMD EPYC).", "r²SCAN+rVV10 first steps from several poses in the DFT code, 3 runs (104 atoms): 766 to 2,220 s each on 16 vCPUs (AMD EPYC, Intel Xeon).", "r²SCAN+rVV10 relaxation, 4 runs (104 atoms): 736 to 1,103 s each on 16 vCPUs (AMD EPYC, Intel Xeon).", "r²SCAN+rVV10 single point, 4 runs (104 atoms): 472 to 1,433 s each on 16 vCPUs (AMD EPYC, Intel Xeon).", "rev-vdW-DF2 relaxation (104 atoms): 451 s on 16 vCPUs (AMD EPYC).", "rev-vdW-DF2 single point (104 atoms): 131 s on 16 vCPUs (AMD EPYC).", "vdW-DF2 relaxation (104 atoms): 3,329 s on 16 vCPUs (Intel Xeon).", "vdW-DF2 single point (104 atoms): 217 s on 16 vCPUs (Intel Xeon)."]}